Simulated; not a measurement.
{"material": "amorphous Ca₀.₉Zn₀.₁O₁ on Si", "family": "amorphous insulators on silicon, germanium and other cubic channels", "design": {"channel": "Si", "host": "Ca", "guest": "Zn", "share": 0.1, "nitrogen": 0}, "what": "one cell of amorphous Ca₀.₉Zn₀.₁O₁", "formula": "Ca51Zn6O57", "method": "Quenched from the melt with the learned potential PET-MAD, which also gave the vibrations, and relaxed with its cell in r²SCAN (our DFT code). The gap with vibrations is from one snapshot, so its difference from the gap at rest is noisy. A gap is at Γ. It passes over one filled level for every 20 anions, and up to as many empty ones that are spread over fewer than ten atoms. Our DFT code is version 0.2.0, and VASP is version 6.6.1, in our patched build r10. PET-MAD gives forces in two ways, as the gradient of its energy and by a quicker direct prediction, which needn't agree with it. This cell was quenched with the gradient, and the glasses in the method's own check against measurements with the direct forces. The optical permittivity is from r²SCAN in VASP.", "check_against_measurements": {"summary": "This method failed its check, against internal photoemission from one group on 12 channels and photoemission from seven groups on silicon. Between channels, a change in the insulator's conduction edge over the channel's valence edge was 0.68 eV off (root mean square), where 0.5 was allowed and predicting no change gives 0.70. A change of insulator was 0.69 eV off for electrons, against 0.64, and 0.87 for holes, against 0.92. Without silica, both were about twice as far off as predicting no change. Against internal photoemission, the conduction edges of insulators other than silica lay 0.5 eV too low on silicon, on average, and 0.5 eV too high on germanium. Barriers for holes were 0.7 eV too high on average, and Al₂O₃'s and HfO₂'s on silicon 0.9 to 2.3 eV too high. Nine of the alloy channels weren't compared, SiGe among them. The channel's gap, which the barrier for electrons subtracts, is unchecked, as are the density, the permittivity and the bonds.", "properties": {}}, "caveats": ["By our own rule, a cell is partly crystallised if its cations' strongest Bragg peak is over half a perfect crystal's. Glassy ones have 0.15 to 0.4 of it, and some lie between.", "The hybrid's gaps of these glasses can miss those of real films by about 2 eV either way. Silica's is 9.9 eV against a measured 8.9 (Afanas'ev and Stesmans, 2000)."], "quench_ps": 13.8, "partly_crystallised": false, "density_g_cm3": 3.168, "optical_permittivity_zz": 3.417, "gap_ev": {"r2scan": 2.91, "hse06": 3.871, "dielectric_dependent_pbe0": 4.964, "dielectric_dependent_pbe0_with_vibrations": 4.837}, "cations": {"Ca": {"anions_around": 5.176, "median_bond_angstrom": 2.34}, "Zn": {"anions_around": 3.833, "median_bond_angstrom": 1.984}}, "largest_force_left_ev_angstrom": 0.065, "structure_from_learned_potential": {"lattice_angstrom": [[12.117, 0.0, 0.0], [0.0, 12.117, 0.0], [0.0, 0.0, 12.117]], "sites_fractional": [["O", 0.1913, 0.0021, 0.7362], ["O", 0.2967, 0.8436, 0.5474], ["Ca", 0.085, 0.3785, 0.25], ["O", 0.4052, 0.5545, 0.6515], ["Ca", 0.9505, 0.8939, 0.3658], ["Ca", 0.5937, 0.1585, 0.5835], ["Ca", 0.6249, 0.9198, 0.7253], ["Ca", 0.8661, 0.823, 0.8935], ["O", 0.2596, 0.2642, 0.5454], ["Ca", 0.8722, 0.7779, 0.6329], ["O", 0.394, 0.2915, 0.8013], ["Ca", 0.9972, 0.3005, 0.9931], ["Ca", 0.7557, 0.0853, 0.2839], ["O", 0.784, 0.9129, 0.3138], ["O", 0.0317, 0.5562, 0.3544], ["Ca", 0.826, 0.3195, 0.5144], ["Ca", 0.672, 0.4321, 0.9567], ["O", 0.0589, 0.455, 0.8857], ["O", 0.8292, 0.6655, 0.7771], ["Ca", 0.2446, 0.6697, 0.616], ["O", 0.8289, 0.4036, 0.8563], ["Ca", 0.4787, 0.0578, 0.2259], ["Zn", 0.5028, 0.6798, 0.6234], ["Ca", 0.7403, 0.0431, 0.99], ["Zn", 0.3402, 0.2344, 0.4103], ["O", 0.6259, 0.2397, 0.9482], ["Ca", 0.1219, 0.9085, 0.5946], ["Ca", 0.0242, 0.5938, 0.7451], ["O", 0.162, 0.4954, 0.6572], ["O", 0.0603, 0.7252, 0.6045], ["Zn", 0.0244, 0.6676, 0.4658], ["O", 0.1059, 0.9484, 0.9773], ["O", 0.9589, 0.9055, 0.7449], ["Ca", 0.7336, 0.8352, 0.1584], ["O", 0.9191, 0.4691, 0.6173], ["O", 0.45, 0.3921, 0.4038], ["O", 0.6559, 0.2241, 0.217], ["O", 0.734, 0.6102, 0.0163], ["O", 0.5463, 0.6923, 0.4791], ["Ca", 0.1166, 0.8339, 0.8394], ["Ca", 0.1359, 0.5513, 0.0208], ["Ca", 0.3582, 0.8974, 0.735], ["Ca", 0.7578, 0.5009, 0.7109], ["Ca", 0.5786, 0.5461, 0.3747], ["O", 0.4055, 0.9027, 0.3185], ["O", 0.7336, 0.1611, 0.4589], ["Zn", 0.568, 0.2657, 0.0979], ["O", 0.2162, 0.4896, 0.1826], ["Ca", 0.3436, 0.6415, 0.1059], ["O", 0.4857, 0.7121, 0.0055], ["Ca", 0.8146, 0.3273, 0.2152], ["Ca", 0.0205, 0.0783, 0.804], ["Ca", 0.4017, 0.6375, 0.8406], ["O", 0.9104, 0.1989, 0.6651], ["O", 0.452, 0.0518, 0.6506], ["O", 0.02, 0.6983, 0.9483], ["O", 0.9113, 0.1724, 0.2163], ["Ca", 0.5093, 0.4082, 0.7051], ["Ca", 0.9935, 0.0606, 0.0845], ["O", 0.7414, 0.426, 0.3636], ["Ca", 0.2942, 0.1622, 0.6994], ["Ca", 0.5082, 0.8966, 0.9991], ["O", 0.6937, 0.6739, 0.2743], ["Ca", 0.6459, 0.6929, 0.8749], ["O", 0.5128, 0.7694, 0.747], ["O", 0.588, 0.5197, 0.82], ["O", 0.4708, 0.1431, 0.4047], ["Ca", 0.3193, 0.4496, 0.523], ["O", 0.7363, 0.889, 0.5844], ["O", 0.8974, 0.1489, 0.932], ["O", 0.6212, 0.9831, 0.1247], ["Ca", 0.895, 0.5504, 0.9661], ["Ca", 0.5904, 0.611, 0.1309], ["O", 0.4424, 0.6013, 0.2536], ["O", 0.1364, 0.1992, 0.0572], ["Ca", 0.2461, 0.9087, 0.226], ["O", 0.2597, 0.7413, 0.7869], ["O", 0.0153, 0.0263, 0.4897], ["O", 0.6637, 0.3376, 0.634], ["Ca", 0.4025, 0.9832, 0.4821], ["Ca", 0.8439, 0.5797, 0.3205], ["Ca", 0.2225, 0.401, 0.8005], ["Ca", 0.0543, 0.1347, 0.3274], ["Ca", 0.7702, 0.2296, 0.8037], ["Ca", 0.4112, 0.3713, 0.974], ["Ca", 0.0777, 0.1929, 0.5698], ["O", 0.9465, 0.4309, 0.1224], ["O", 0.2458, 0.5991, 0.4357], ["O", 0.4062, 0.2573, 0.121], ["Ca", 0.0429, 0.8209, 0.0953], ["Ca", 0.5999, 0.2833, 0.378], ["O", 0.683, 0.8807, 0.9025], ["O", 0.128, 0.2384, 0.7594], ["Ca", 0.0667, 0.4499, 0.5078], ["O", 0.2223, 0.2416, 0.299], ["O", 0.3031, 0.5166, 0.9482], ["Zn", 0.2645, 0.1858, 0.1538], ["Ca", 0.2505, 0.0582, 0.9609], ["O", 0.5439, 0.434, 0.0936], ["Ca", 0.3833, 0.4159, 0.232], ["Ca", 0.5131, 0.1406, 0.8331], ["O", 0.0673, 0.959, 0.2398], ["O", 0.6725, 0.095, 0.7376], ["Zn", 0.1801, 0.6075, 0.2897], ["Ca", 0.698, 0.7969, 0.4254], ["O", 0.8819, 0.7294, 0.4396], ["O", 0.3245, 0.0338, 0.1263], ["Ca", 0.8341, 0.0487, 0.5822], ["Ca", 0.3846, 0.7299, 0.3871], ["Ca", 0.9791, 0.3513, 0.7489], ["O", 0.873, 0.9083, 0.0612], ["O", 0.1936, 0.7293, 0.1795], ["O", 0.4124, 0.0002, 0.8855], ["O", 0.0083, 0.2965, 0.4281]]}, "structure_after_r2scan": {"lattice_angstrom": [[12.007, -0.012, 0.408], [-0.012, 11.812, -0.285], [0.408, -0.285, 12.395]], "sites_fractional": [["O", 0.1959, 0.0199, 0.7158], ["O", 0.3056, 0.8304, 0.5525], ["Ca", 0.0813, 0.3612, 0.2099], ["O", 0.3948, 0.5532, 0.6559], ["Ca", 0.9557, 0.8741, 0.3867], ["Ca", 0.5987, 0.1703, 0.5705], ["Ca", 0.6265, 0.9384, 0.7176], ["Ca", 0.8587, 0.831, 0.9088], ["O", 0.2837, 0.2503, 0.5576], ["Ca", 0.8771, 0.7894, 0.6456], ["O", 0.4087, 0.3024, 0.8201], ["Ca", 0.0365, 0.3084, 0.9541], ["Ca", 0.7862, 0.0888, 0.2901], ["O", 0.7936, 0.912, 0.3246], ["O", 0.0249, 0.5128, 0.3477], ["Ca", 0.8286, 0.3449, 0.4722], ["Ca", 0.6442, 0.4322, 0.9301], ["O", 0.052, 0.4773, 0.8611], ["O", 0.8299, 0.6683, 0.7767], ["Ca", 0.236, 0.6595, 0.6028], ["O", 0.8198, 0.399, 0.8227], ["Ca", 0.472, 0.0471, 0.2334], ["Zn", 0.4971, 0.6827, 0.6219], ["Ca", 0.7257, 0.0587, 0.0277], ["Zn", 0.355, 0.2353, 0.4102], ["O", 0.6393, 0.2268, 0.9577], ["Ca", 0.1223, 0.8884, 0.6107], ["Ca", 0.0152, 0.5936, 0.7211], ["O", 0.1554, 0.4779, 0.6364], ["O", 0.05, 0.7124, 0.5832], ["Zn", 0.9717, 0.6061, 0.4861], ["O", 0.1053, 0.9626, 0.9855], ["O", 0.9805, 0.8842, 0.7698], ["Ca", 0.7285, 0.838, 0.1758], ["O", 0.9187, 0.4869, 0.5878], ["O", 0.4571, 0.385, 0.3942], ["O", 0.6723, 0.2004, 0.1919], ["O", 0.7172, 0.6028, 0.9943], ["O", 0.5448, 0.6888, 0.4778], ["Ca", 0.1145, 0.816, 0.8686], ["Ca", 0.1106, 0.5621, 0.0276], ["Ca", 0.3563, 0.9, 0.7314], ["Ca", 0.7535, 0.5019, 0.6914], ["Ca", 0.5877, 0.5465, 0.3602], ["O", 0.3829, 0.9055, 0.3305], ["O", 0.7481, 0.1698, 0.4503], ["Zn", 0.5638, 0.2712, 0.0999], ["O", 0.222, 0.483, 0.165], ["Ca", 0.334, 0.6381, 0.1059], ["O", 0.4743, 0.7143, 0.9974], ["Ca", 0.8192, 0.3221, 0.1627], ["Ca", 0.0323, 0.0653, 0.8286], ["Ca", 0.3953, 0.643, 0.8382], ["O", 0.9383, 0.1636, 0.7139], ["O", 0.4642, 0.0501, 0.6516], ["O", 0.9991, 0.7095, 0.9762], ["O", 0.9389, 0.2122, 0.2428], ["Ca", 0.5074, 0.4118, 0.6961], ["Ca", 0.0001, 0.0849, 0.1025], ["O", 0.7471, 0.4218, 0.3208], ["Ca", 0.3107, 0.1706, 0.721], ["Ca", 0.5051, 0.8998, 0.988], ["O", 0.6952, 0.6713, 0.2599], ["Ca", 0.6442, 0.7007, 0.8625], ["O", 0.513, 0.7786, 0.7448], ["O", 0.5875, 0.5319, 0.7969], ["O", 0.4834, 0.1368, 0.4043], ["Ca", 0.3324, 0.4428, 0.5247], ["O", 0.7545, 0.9009, 0.5842], ["O", 0.9068, 0.1675, 0.9711], ["O", 0.6012, 0.9571, 0.1282], ["Ca", 0.8841, 0.5486, 0.9398], ["Ca", 0.5819, 0.6176, 0.1201], ["O", 0.4412, 0.6079, 0.249], ["O", 0.1597, 0.2282, 0.0699], ["Ca", 0.2311, 0.9028, 0.2413], ["O", 0.2495, 0.7385, 0.7722], ["O", 0.0268, 0.004, 0.5059], ["O", 0.6538, 0.3674, 0.5809], ["Ca", 0.3889, 0.9929, 0.4929], ["Ca", 0.854, 0.5751, 0.2813], ["Ca", 0.2244, 0.4284, 0.7897], ["Ca", 0.052, 0.1378, 0.3641], ["Ca", 0.7932, 0.2117, 0.8319], ["Ca", 0.3565, 0.3662, 0.0023], ["Ca", 0.1044, 0.1559, 0.6072], ["O", 0.9594, 0.4431, 0.0942], ["O", 0.2524, 0.5684, 0.4206], ["O", 0.409, 0.2505, 0.1493], ["Ca", 0.0241, 0.8389, 0.112], ["Ca", 0.611, 0.2792, 0.3591], ["O", 0.6825, 0.9036, 0.8922], ["O", 0.1403, 0.252, 0.7947], ["Ca", 0.1043, 0.4104, 0.4751], ["O", 0.2133, 0.2569, 0.326], ["O", 0.2858, 0.5285, 0.9444], ["Zn", 0.2642, 0.1845, 0.1841], ["Ca", 0.2575, 0.0677, 0.9826], ["O", 0.5196, 0.4352, 0.0772], ["Ca", 0.3763, 0.4271, 0.2458], ["Ca", 0.5257, 0.1504, 0.836], ["O", 0.0535, 0.9703, 0.254], ["O", 0.6815, 0.1238, 0.717], ["Zn", 0.167, 0.5917, 0.292], ["Ca", 0.7037, 0.7939, 0.4346], ["O", 0.8683, 0.7048, 0.4298], ["O", 0.3118, 0.0288, 0.1414], ["Ca", 0.843, 0.0759, 0.5839], ["Ca", 0.3847, 0.7287, 0.3903], ["Ca", 0.9846, 0.3494, 0.7101], ["O", 0.8624, 0.933, 0.078], ["O", 0.1673, 0.722, 0.1884], ["O", 0.4084, 0.0116, 0.8833], ["O", 0.0009, 0.2618, 0.5062]]}, "run_times": ["r²SCAN and HSE06 on the channel's crystal in our DFT code (8 atoms): 26 s on 16 vCPUs (Intel Xeon).", "melt and quench of the insulator on the channel with PET-MAD, 10 runs (230 atoms): 686 to 2,112 s each on 16 vCPUs (AMD EPYC, Intel Xeon).", "r²SCAN relaxation of the stack in our DFT code, 10 runs (230 atoms): 147 to 583 s each on 16 vCPUs (AMD EPYC, Intel Xeon).", "melt, quench and vibrations of the glass with PET-MAD, on its energy's gradient, 6 runs (114 atoms): 3,669 to 3,876 s each on 4 vCPUs (AMD EPYC).", "r²SCAN relaxation of the glass in our DFT code, 6 runs (114 atoms): 105 to 1,003 s each on 16 vCPUs (AMD EPYC).", "levels of the glass in our DFT code, once with HSE06 and twice with dielectric-dependent PBE0, 6 runs (114 atoms): 354 to 855 s each on 16 vCPUs (AMD EPYC, Intel Xeon)."]}